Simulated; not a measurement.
{"formula": "MnRuZn2", "space_group": "I4/mmm", "property": "plasma frequency and Fermi velocity", "method": {"name": "r²SCAN", "program": "The DFT code and BoltzTraP2 26.3.1", "known_error": "In our tests on 28 metals, its plasma frequencies missed the measured ones by 13% in the median and were mostly too high, most of all in the magnets Fe and FeSn, at 1.7 and 2.6 times the measured."}, "notes": ["BoltzTraP2 interpolated the bands from 301 irreducible k-points. The sums over the Fermi surface are at 300 K, without spin–orbit coupling. The plasma frequency is Drude's, unscreened. All electrons are taken to have one mean free path λ, which isn't calculated. Correlations that make electrons heavier are left out.", "These are the figures of the magnetic order that is given, and can change much with that order.", "The remaining notes are on the crystal's structure and ground state.", "r²SCAN can give a metal moments that are too large, or that the real one lacks, and can choose the wrong order."], "caution": "The crystal's structure or ground state is in some doubt; see the notes after the results.", "structure": {"cell": {"a": 3.787, "c": 7.623}, "sites": [["Mn", "2a", 0, 0, 0], ["Ru", "2b", 0, 0, 0.5], ["Zn", "4d", 0, 0.5, 0.25]], "relaxed_in": "r²SCAN", "starting_structure": "a calculated one from the Alexandria database"}, "values": {"plasma_frequency_eV": 5.37, "rms_fermi_velocity_1e5_m_per_s": 6.73, "resistivity_times_mean_free_path_1e-16_ohm_m2": 12.1, "lowest_plasma_frequency_eV": 5.14, "highest_plasma_frequency_eV": 5.8, "resistivity_times_mean_free_path_along_best_axis_1e-16_ohm_m2": 11.0, "resistivity_times_mean_free_path_along_worst_axis_1e-16_ohm_m2": 12.7, "spin_polarisation_of_current_percent": 53}, "ground_state": {"method": "r²SCAN", "program": "dft", "energy_above_hull_meV_per_atom": 0, "magnetic_order": "ferromagnetic"}, "notes_on_the_results": {"notes": ["The plasma frequency is 5.14 eV in the ab plane and 5.80 along c, with a root mean square of 5.37.", "The resistivity times λ is 12.7 × 10⁻¹⁶ Ω m² in the ab plane and 11.0 along c, with a harmonic mean of 12.1.", "The mean plasma frequency is 4.70 eV for the majority spin and 2.60 eV for the minority spin, which add in squares. In these sums the two spins have 0.19 and 0.14 states per eV and atom, with root-mean-square velocities of 7.82 and 4.96 × 10⁵ m/s. With one relaxation time, the current's spin polarisation is 53%, in favour of the majority spin.", "The remaining notes are on the crystal's structure and ground state.", "The ground state leaves out spin–orbit coupling, which is strong on Ru, and can change or remove the moments, and with them the order and any gap."]}, "run_times": {"this_property": ["r²SCAN single point with band energies, 3 runs (4 atoms, 3,888 k-points, spin-polarised): from 9 s (bands at 163 k-points) to 13 s (bands at 301 k-points) on 16 vCPUs (AMD EPYC), summing to 34 s.", "BoltzTraP2, band interpolation and Boltzmann transport, 2 runs (4 atoms, 5 bands): 16 s (163 irreducible k-points) and 17 s (301 irreducible k-points) on 4 vCPUs (AMD EPYC).", "Together these used 11 vCPU-minutes."]}}